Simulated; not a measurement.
{"formula": "CuMgCl3", "space_group": "P2_1/m", "property": "refractive index and optical absorption", "method": {"name": "r²SCAN+rVV10 by independent particles, moved to HSE06's gap, without excitons, local fields, phonons or spin–orbit coupling", "program": "dft", "known_error": "In our tests on 54 crystals with direct gaps over 1.2 eV, it missed the refractive index measured below the gap by 3% on average, while Abbe numbers were about a quarter too high, and absorption near the edge was often only half the measured."}, "notes": ["The onsets share the error of HSE06's gap. In our tests on 80 compounds of Cu or Ag, HSE06 missed the measured gap by 0.35 eV on average, and was usually too narrow.", "The remaining notes are on the crystal's structure and ground state.", "r²SCAN binds monovalent Cu in halides too weakly against divalent Cu and the metal, by 0.3 to 0.5 eV for each Cu atom in our tests against measurement. So it makes the real CuCl, CuBr and CuI unstable, and halides with less Cu too stable.", "r²SCAN+rVV10 puts Cu's and Ag's filled d levels too high, so such a compound's gap is typically 1 to 2 eV too narrow, and can close."], "caution": "The crystal's structure or ground state is in some doubt; see the notes after the results.", "structure": {"cell": {"a": 6.428, "b": 3.7, "c": 8.757, "beta": 91.53}, "sites": [["Cu", "2e", 0.1105, 0.25, 0.3489], ["Mg", "2e", 0.4102, 0.25, 0.8308], ["Cl", "2e", 0.0888, 0.25, 0.6662], ["Cl", "2e", 0.4522, 0.25, 0.3277], ["Cl", "2e", 0.7283, 0.25, 0.0036]], "relaxed_in": "r²SCAN+rVV10", "starting_structure": "a calculated one from the Alexandria database"}, "values": {"refractive_index_at_long_wavelengths": 1.79, "electronic_permittivity": 3.22, "refractive_index_at_589_nm": 1.82, "refractive_index_at_589_nm_by_polarisation": {"perpendicular to the ab plane": 1.78, "along b": 1.84, "along a": 1.84}, "birefringence_at_long_wavelengths": 0.06, "birefringence_at_589_nm": 0.066, "abbe_number": 40, "onset_of_direct_absorption_at_1_per_μm_eV": 4.15, "onset_above_band_gap_eV": 0.34, "onset_of_direct_absorption_at_10_per_μm_eV": 6.13, "direct_absorption_at_589_nm_per_μm": 0, "efficiency_of_an_ideal_solar_cell_0.5_μm_thick_by_direct_absorption_percent": 0.1}, "ground_state": {"method": "r²SCAN+rVV10", "program": "dft", "energy_above_hull_meV_per_atom": 42, "magnetic_order": "none"}, "notes_on_the_results": {"notes": ["Every transition is moved up by 1.36 eV, which makes the least direct gap 3.81 eV, as in HSE06. That is also its band gap.", "The transition across r²SCAN+rVV10's least direct gap, at Γ, is weak: its Kane energy 2|p|²/m is 0.46 eV, as a mean over polarisations. The first transition at that point whose mean Kane energy is 1 eV or more lies 3.05 eV higher.", "Direct absorption that is under 1 per μm, but can still matter in a thick piece, begins at the least direct gap of 3.81 eV.", "Some polarisation reaches 1 per μm at 3.85 eV, and at 5.04 eV all of them do, a spread of 1.20 eV. The first polarisation lies along b and the last nearly perpendicular to the ab plane, 90° apart.", "Up to 11 eV, the mean ε₂, smoothed by 0.1 eV, has a peak of 6.2 at 10.5 eV.", "The remaining notes are on the crystal's structure and ground state.", "The crystal's relaxation moved far from the starting structure.", "The crystal's strongest bonds, judged by their lengths, formed layers before its relaxation, and now form a three-dimensional network."]}, "run_times": {"this_property": ["HSE06 single point with band energies (10 atoms, 54 k-points, bands at 3 k-points): 23 s on 16 vCPUs (Intel Xeon).", "r²SCAN+rVV10 single point with independent-particle optics (10 atoms, 96 k-points, 48-point k-mesh for the optics, 91 bands, k·p interpolation between the k-points): 37 s on 4 vCPUs (Intel Xeon).", "r²SCAN+rVV10 single point with independent-particle optics (10 atoms, 96 k-points, 1 k-point for the optics, 17 empty bands): 25 s on 4 vCPUs (Intel Xeon).", "Together these used 10 vCPU-minutes."]}}